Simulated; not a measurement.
{"formula": "Y4MnOS6", "space_group": "P6_3mc", "property": "band gap", "method": {"name": "HSE06, without phonons or spin–orbit coupling", "program": "dft", "known_error": "In our tests on eight chalcogenides of divalent manganese, HSE06 missed the measured gap by 0.3 eV on average, and was about 1 eV too narrow in the one oxide."}, "notes": ["Excitations within a partly filled d shell can absorb light far below this gap.", "The remaining notes are on the crystal's structure and ground state.", "r²SCAN can choose the wrong magnetic order, or give one to a crystal that really has none."], "values": {"band_gap_eV": 3.13, "gap_type": "indirect", "valence_top_at": "A", "conduction_bottom_at": "H", "least_direct_gap_eV": 3.26, "least_direct_gap_at": "L"}, "structure": {"cell": {"a": 9.089, "c": 6.547}, "sites": [["Y", "2b", "1/3", "2/3", 0], ["Y", "6c", 0.2001, 0.7999, 0.4685], ["Mn", "2a", 0, 0, 0.2978], ["O", "2b", "1/3", "2/3", 0.3418], ["S", "6c", 0.1274, 0.8726, 0.0728], ["S", "6c", 0.4663, 0.5337, 0.745]], "relaxed_in": "r²SCAN", "starting_structure": "a guess, made by putting other elements into another crystal's structure, and relaxing or resizing it with learned potentials"}, "ground_state": {"method": "r²SCAN", "program": "dft", "energy_above_hull_meV_per_atom": 53, "band_gap_eV": 2.05, "magnetic_order": "antiferromagnetic"}, "run_times": {"this_property": ["HSE06 single point with band energies (24 atoms, 36 k-points, bands at 4 k-points, spin-polarised): 3.5 min on 16 vCPUs (AMD EPYC)."]}}